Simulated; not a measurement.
{"formula": "ScGe3", "space_group": "Cmcm", "property": "optical response and colour of a metal", "method": {"name": "r²SCAN", "program": "dft", "known_error": "In our tests on 21 metals, its reflectance near 633 nm missed the measured one by 4 percentage points in the median, but by 19 to 28 in copper, TiN and AuAl₂, and in an earlier test by 38 in VN."}, "notes": ["The spectrum is that of independent particles, without local fields or spin–orbit coupling. The free electrons' damping isn't calculated, but taken as 0.1 eV. The transitions between bands are smeared by 0.1 eV, and their lifetimes, which would smooth peaks and dips, are left out.", "A reflectance is a flat surface's at normal incidence, and the colour is that of its mirror reflection in daylight. They and ε are means over polarisations. The film is free-standing and has that mean ε, and the sunlight is AM1.5G. The sphere is far smaller than the wavelength, and a value for a range is a mean over photon energy.", "The lowest plasmon is taken as the first energy at which ε₁ rises through zero with an ε₂ under 2, or under 5 if that zero is sharp. The strongest peak of energy loss can lie far higher. Over 8 eV ε₁ often grazes zero, so the plasmon can be many eV wide, and another zero could have counted. Its energy hasn't been tested against measurement."], "structure": {"cell": {"a": 3.878, "b": 19.889, "c": 3.831}, "sites": [["Sc", "4c", 0, 0.0812, 0.25], ["Ge", "4c", 0, 0.4585, 0.25], ["Ge", "4c", 0, 0.6865, 0.25], ["Ge", "4c", 0, 0.812, 0.25]], "relaxed_in": "r²SCAN", "starting_structure": "a calculated one from the Alexandria database"}, "values": {"unscreened_plasma_energy_of_free_electrons_eV": 5.37, "least_unscreened_plasma_energy_over_polarisations_eV": 3.47, "polarisation_of_plasmon_and_onset": "along c", "lowest_plasmon_eV": 16.92, "interband_onset_eV": null, "reflectance_percent": {"450 nm": 60, "550 nm": 64, "633 nm": 68, "650 nm": 68}, "permittivity_at_633_nm": {"ε1": -10, "ε2": 28}, "interband_ε2": {"0.5 eV": 69, "0.75 eV": 45, "1 eV": 39, "1.25 eV": 37, "1.5 eV": 37, "2 eV": 26, "3 eV": 18, "5 eV": 9.1}, "plasmonic_quality_−ε1/ε2_at_633_nm": 0.37, "colour_CIELAB": {"L*": 84, "a*": 2, "b*": 4, "C*": 5}, "sunlight_absorbed_by_an_opaque_piece_percent": 34, "daylight_through_a_10_nm_film_percent": 19, "width_of_hyperbolic_range_eV": 0.0, "absorption_of_a_small_sphere_in_water_um2_per_um3": {"400 to 700 nm": 12, "700 to 1350 nm": 3.1}, "mean_interband_ε2_from_800_to_2500_nm": 43}, "ground_state": {"method": "r²SCAN", "program": "dft", "energy_above_hull_meV_per_atom": 63, "magnetic_order": "none"}, "notes_on_the_results": {"notes": ["The free electrons' plasma energy is 5.37 eV (6.0 along a, 3.5 along b and 6.2 along c). The plasmon is given for light polarised along c, where the crystal conducts best. With the transitions between bands, the lowest plasmon lies at 16.92 eV, where that polarisation's ε₁ rises through zero and ε₂, with the free electrons' part, is 0.13.", "For light polarised along c, the ε₂ of the transitions between bands is already over 1 at 0.3 eV, the lowest energy that is looked at, so no onset is given. A clear window, in which it stays under 1 just above the plasmon, is looked for only where the plasmon lies under 5 eV.", "At 633 nm, by axis, ε is −20 + 24i along a, 8.0 + 31i along b and −19 + 28i along c. Depending on the polarisation, it reflects 74% along a, 57% along b and 73% along c, a contrast of 17 points.", "The absorption of a small sphere of it in water has no strong, clear peak between 0.5 and 5 eV, but rises to 55 μm² per μm³ by 5 eV. The sphere's plasmon needs ε₁ near −3.5 and a small ε₂.", "From 0.78 eV to 3.03 eV, ε₁ is negative for one polarisation and positive for another. But to count as hyperbolic it has to be larger in size than ε₂ in both, and no such range is 0.05 eV wide. Within that stretch it comes nearest at 1.16 eV, where ε is −25 + 46i along a, 19 + 25i along b and −16 + 50i along c."]}, "run_times": {"this_property": ["r²SCAN single point with independent-particle optics (8 atoms, 480 k-points, 54 empty bands): 13 min on 4 vCPUs (AMD EPYC)."]}}